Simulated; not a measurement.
{"film": "Mo", "face": "Mo(110)", "precursor": "MoCp2Cl2", "co_reactants": ["HI", "H2"], "abbreviations": {"CpH": "cyclopentadiene, C5H6", "Cp": "cyclopentadienyl, C5H5"}, "about": "A calculated cycle of thermal atomic layer deposition (ALD), in growth on one face of the film itself, so it says nothing of nucleation on another material. Its values are calculated, and use a measurement only where they say so. The precursor and the process may never have been tried, and volatility wasn't calculated. * marks an adsorbed species, (g) a gas and (s) a solid. Formulas show which atoms are joined, and no multiple bonds.", "caveat": "In rev-vdW-DF2's tests of this slab with Cl, CO and an adatom, a finer k-mesh than the energies' moved an energy of adsorption by up to 0.03 eV (1.5%), a wider cell (where the site was the same) by 0.02 eV (0.8%), and more held layers by 0.02 eV (0.9%), where the percentages are of those energies' mean size. ", "series": ["Thermal ALD on Mo(110) with HI and then H2, in which the metal's precursor changes", "Thermal ALD on Mo(110) from MoCp2Cl2, in which the co-reactant changes", "Thermal ALD from MoCp2Cl2 and HI and then H2, in which the film or its face changes"], "conditions": "MoCp2Cl2 at 10 Pa for 2 s, then HI at 100 Pa for 10 s, then H2 at 100 Pa for 10 s, each followed by 5 s in vacuum.", "method": {"slab": "The slab was cut from the crystal at rev-vdW-DF2's lattice (a = 3.149 Å), and is 6.7 Å thick, with its lowest 50% of atoms held.", "dft": "Plane-wave PAW DFT in our DFT code. Each adsorbed fragment and each step was calculated alone on a slab about 11 to 14 Å wide. Learned potentials proposed poses and paths, and rev-vdW-DF2 gave the structures and the adsorbates' harmonic vibrations. r²SCAN+rVV10, optB88-vdW and RPBE are single points on those. optB88-vdW is close kin to rev-vdW-DF2, so their agreement shows little. RPBE has no dispersion, and can leave a molecule unbound on those structures, which acts as a false barrier to its landing, so its kinetics means little for bulky precursors.", "network": "The steps were listed by rule: the loss of each ligand, the scissions of small fragments, chosen transfers of H and of ligands, and the ways to volatile products. A step outside that list may be faster. A metal complex or silane that any of our cycles doses is taken only in the pose in which it lands, even where a step makes it on the face. Some have a form that is lower by 0.2 to about 2 eV, so such a step can be far too slow. A larger ligand breaks down only by the one or two routes that a rough search with the learned potential PET-MAD found easiest, and takes H in one order. That choice matters: for one Ru precursor, adding other cycles' carbon fragments cut the growth 7 to 600 times, and the precursor's own deposition thousands of times.", "rates": "Harmonic transition-state theory, on the adsorbates' own modes less a saddle's lowest, with those under 50 cm⁻¹ raised to that, and ideal gases with their full entropy. There's no tunnelling, and equivalent paths count once. Diffusion and a molecule's landing in its adsorbed state are assumed to have no barrier. An atom joins or leaves a solid, with no barrier, as a bare adatom. On a flat face a lone one usually lies well above the solid, so the last ligand may leave more easily at a real step or island. A metal atom can also do so with one of the face's O, as at a kink, and in a further run with one halogen. Either can give etching, which may or may not be real. Where DFT's layers of a compound film's own elements, or of Al or Zn, gather into islands, atoms also pass straight between those and the solids, which can speed etching as well as growth, though a step's values are a lone adatom's. Other atoms first have to leave theirs.", "simulation": "Our own mean-field rate equations, with 15 sites a nm² and nothing fitted to measurements, ran from the clean face for up to 100 cycles. Residues can go on building up for thousands, so even a growth that isn't marked as still changing may later fall, or stop. By-products never return, one with a metal, Si or B but no C or H leaves no faster than its vapour pressure in that functional allows (where it isn't also a reactant, and the calculated solids and 100 Pa of O2 can make it up; RPBE's is often many powers of ten above the others', and can give false etching), and the face keeps its structure. In a cycle, residues stay on top and block the face, and a solid that their chemical potentials favour is only noted. The precursor was also run by itself, on the steps that all its cycles on this face share, and once more with its metal's carbides, nitrides, oxides and phosphides free to grow and one atomic layer of the film within reach. Any carbon of its own can also become graphite, with no barrier, in a third such run, and in no other. In those three its own O, and its N except on a nitride, are crowded as its other fragments are. No other solid has a surface of its own, so the model can miss the growth of an oxide that ends a real window. The cycles ended sooner only where they repeated exactly, or were very slow to integrate. Any others are marked as still changing if their deposit varied by over 5% plus 0.005 atoms a nm² in the last 30, unless they swing. A swing's mean can depend on the time steps. Bare foreign adatoms that are under 1e-20 a site name no solid, unless the face also holds islands of them, or bare carbon chains.", "crowding": "A fragment's binding weakens as in DFT's layers of it, or of one with the same two or more atoms other than H, and steeply beyond the densest, which a small cell can make too sharp for a large ligand. Any other, and NH3, is raised by the layer's spreading pressure times its van der Waals footprint, and if it's volatile by at most its binding. Any attraction in DFT's layers is left out, unless single atoms gather into islands. A gas with a calculated vapour pressure counts as volatile above 1e-4 Pa, a sharp switch that can itself start or stop the growth. Only this cycle's own layers lend their curves, so another cycle on this face may crowd the same fragment differently. A molecule that may lie on top of the layer takes almost no room, so one that evaporates slowly can pile up past a layer. A metal complex's saddle is raised as its reactants are, and any other by the mean of its two sides. There are no hydrogen bonds between unlike species, so NH3 and H2O are hindered too much. In 5678 of our rev-vdW-DF2 calculations of a fragment or a saddle in a layer of another, made after this rule was chosen, the mean rise was 0.52 eV, and 0.80 eV by this rule, whose mean error was 0.50 eV (77% of the rises' mean size). 40% of those layers were of O, CO, Cl or F, and 75% on pure metals. A full layer can jam, since a step's products need their whole size in it, which can give a false lack of growth. Growth can be very sensitive to those sizes: making one residue 7% smaller cut one cycle's a hundredfold, and giving fragments that differ only in H their own sizes, in place of one, moved some onsets by over 200 K, in several functionals alike. The model also assumes that H crowds only H, that bare metal atoms crowd only each other, that a co-reactant's own O, N, halogen, Si, B, Al or Zn species crowd only each other (but for O beside a halide or oxide precursor), and that all the rest crowd each other. In DFT's layers those groups do crowd each other. The assumption stands in for a real layer's defects and for reactions on top of it, so the groups' amounts can add up to more than a real face holds. One further run has a single group. Where a layer was calculated in two cells, and its lone fragment binds more strongly in the wider one than in the narrower, that gain is left out, as is any smaller repulsion."}, "checks_against_measurements": ["This model missed our pass mark against published processes (70% of each outcome right, and temperatures within 50 K, better than guessing their median and 75% in order). So did an earlier version, whose cases guided its changes. It ran at its own doses, on flat faces, and is fitted to no case, but wasn't built blind to any. Growth counted, self-limited or not, at any temperature that the paper tried, unless one foreign solid stayed favoured. The figures are rev-vdW-DF2's. Its new cases are too few for a pass. Of 6 processes that grew the metal, it grew it in 3, but all of those are just old cases with one more dose. In 6 that grew an oxide or a nitride, it grew no metal, but nothing else either. For 7 precursors, its temperatures of decomposition were a mean 219 K from the published ones (42% of the absolute temperature; +162 K with its sign), or 120 K (23%; +40 K) if their carbon can become graphite, against 85 K for guessing their median. Many of the published ones are only upper bounds, and one is disputed. On the old cases, which are no test of the changes, it grew the metal in 19 of the 24 that did (RPBE in 4, and rev-vdW-DF2 in 2 if every adsorbate crowds every other), and wrongly in 3 of the 11 that didn't. It was off by 78 K (16%; +58 K) in 18 lowest reported temperatures of growth, against 47 K for guessing, and by 267 K (50%; +255 K) in 8 of decomposition, or 126 K (24%; +37 K) with graphite, against 86 K. Temperatures outside 50 to 650 °C count as those ends, and without graphite 9 of the 15 precursors didn't decompose below 650 °C. Most of the processes that grew the metal burn the ligands of Ru, Rh or Ir, and none confirms the model's growth from a chloride, or of a silicide or an aluminide.", "Against the tabulated enthalpies of 26 whole reactions of 12 precursors (halides, carbonyls and RuO₄), for each molecule of precursor, the mean absolute error was 1.57 eV (47% of the mean size) in rev-vdW-DF2, 1.59 (47%) in r²SCAN+rVV10, 1.94 (57%) in optB88-vdW and 1.76 (52%) in RPBE. Every one was too far uphill in every method, so the methods' spread doesn't show this error. VASP repeated three of them in all but RPBE, and was a further 0.05 to 0.36 eV uphill (2% to 13% of the error). In rev-vdW-DF2, 93 differences between them of over 0.3 eV (5.1 on average) were 15% off, and 95% had the right sign. So rev-vdW-DF2 missed our pass mark (0.5 eV and 15%). For 3 that burn two precursors' ligands, the mean absolute error was 5.53 eV (8.9% of the mean size) in rev-vdW-DF2, 4.46 (7.1%) in r²SCAN+rVV10, 5.67 (9.1%) in optB88-vdW and 4.88 (7.8%) in RPBE. So rev-vdW-DF2 missed our pass mark (the same).", "Against 15 barriers of small molecules on Ru, Rh, Ir and NiAl, derived from measurements (three are those of functionals that match molecular beams, one of them RPBE), the mean absolute error was 0.41 eV (46% of the mean size) in rev-vdW-DF2, 0.50 (55%) in r²SCAN+rVV10, 0.35 (39%) in optB88-vdW and 0.16 (18%) in RPBE. On average rev-vdW-DF2 put the 7 from the gas 0.56 eV (77%) too low, the 5 splittings on the surface 0.29 eV (31%) too low and the 3 recombinations 0.28 eV (22%) too high. In rev-vdW-DF2, 29 differences between them of over 0.2 eV (0.87 on average) were 58% off, and 86% had the right sign. So rev-vdW-DF2 missed our pass mark (0.2 eV and 25%, with differences under 50% off and 85% right in sign). RPBE met it. Trends between faces are barely tested. No measured case had a halogen, a precursor or a large ligand, or was on Mo or a silicide.", "Against 9 binding energies of H, O and small molecules on Ru, Rh and Ir, derived from measurements, the mean absolute error was 0.33 eV (29% of the mean size) in rev-vdW-DF2, 0.49 (43%) in r²SCAN+rVV10, 0.33 (29%) in optB88-vdW and 0.29 (25%) in RPBE. In rev-vdW-DF2, all of them were too strong. RPBE's error is mostly that of NH₃ and two alkanes, which it binds too weakly or not at all. In rev-vdW-DF2, 7 differences between them of over 0.2 eV (0.61 on average) were 25% off, and 100% had the right sign. So rev-vdW-DF2 missed our pass mark (0.2 eV and 25%, with differences under 50% off and 85% right in sign). Trends between faces are barely tested. No measured case had a halogen, a precursor or a large ligand, or was on Mo or a compound."], "this_network": {"fragments": 70, "steps": {"with a saddle": 80, "with no saddle on their lowest proposed path": 3, "with an estimated top": 7, "dropped, since a fragment of theirs falls apart by itself": 4, "left out for want of a value": 1}, "layers": 10, "left_out": ["MoCl* + H* → Mo* + HCl*"]}, "how_steps_are_given": "Each functional's list is the reaction energy and the barrier (electronic, in eV), and log10 of the rate constant per second at 200, 300 and 400 °C. All are for the bare face, and count from reactants that lie apart, so crowding changes them. A rate is the constant times each reactant's coverage, and a landing's is for one site at its dose's pressure. The bonds and the prefactor are rev-vdW-DF2's, and the prefactor goes with the electronic barrier at 300 °C. The lists of fastest steps rank only scissions, chosen transfers and desorption, and not additions or most other reverse steps, which may be faster.", "cycle": {"simulation": "rev-vdW-DF2's at 400 °C", "outcome": "no growth of Mo, with solid MoC favoured", "route": "A closed route for one unit of film, which doesn't run at any useful rate. It's pieced together from the commonest steps in any of that simulation's cycles, with a preference for taking up a co-reactant and for ordinary by-products. On balance this route takes up no HI.", "net": {"reaction": "MoCp2Cl2(g) + 6 H2(g) → Mo(s) + 5 C2H4(g) + 2 HCl(g)", "electronic energy, and free energy at 200, 300 and 400 °C with each gas at 1 bar, in eV": {"rev-vdW-DF2": [0.98, 0.59, 0.38, 0.19], "r²SCAN+rVV10": [0.92, 0.53, 0.32, 0.13], "optB88-vdW": [0.96, 0.57, 0.36, 0.17], "RPBE": [-0.43, -0.82, -1.03, -1.22]}, "agreement": "The functionals disagree on the sign at 300 °C, where they differ by up to 1.41 eV, or 270% of its mean size.", "by_other_methods": {"about": "Enthalpy at 298 K, partly from measurement. The gases and the solid's free atoms are in each method, in Gaussians, with rev-vdW-DF2's vibrations. The atoms condense by their elements' measured enthalpies of sublimation (CRC Handbook, 2000), and a compound forms from its elements in rev-vdW-DF2. It has no spin–orbit coupling, whose lowering of a heavy atom would put deposition further downhill. No rate or simulation uses it. Against the tabulated enthalpies of 12 reductions of gaseous halides and oxides by H₂, the mean absolute error was 0.46 eV (20% of the mean size) in ωB97M-V, 0.55 (23%) in ωB97M(2) and 0.35 (15%) in CCSD(T). So ωB97M-V missed our pass mark (0.5 eV and 15%). On the 26 reactions by which the slabs' methods were checked, the mean absolute error was 0.72 eV (21% of the mean size) in ωB97M-V, 0.85 (25%) in ωB97M(2) and 0.32 (9.4%) in CCSD(T). On the 3 that burn ligands, the mean absolute error was 1.68 eV (2.7% of the mean size) in ωB97M-V, 1.68 (2.7%) in ωB97M(2) and 0.32 (2.1%) in CCSD(T) (on the 1 that gave a value). No scored case had Rh or Ir.", "enthalpy_at_25_°C_eV": {"CCSD(T)": 0.64, "ωB97M-V": 0.31, "ωB97M(2)": 1.14}}}, "doses": [{"dose": "MoCp2Cl2", "sum": "MoCp2Cl2(g) → Mo(s) + 5 H2(g) + 5 C2* + 2 Cl*", "steps": [{"step": "MoCp2Cl2(g) → MoCp2Cl2*", "rev-vdW-DF2": [-3.28, 0.0, 3.7, 3.6, 3.6], "r²SCAN+rVV10": [-3.61, 0.0, 3.7, 3.6, 3.6], "optB88-vdW": [-3.09, 0.0, 3.7, 3.6, 3.6], "RPBE": [-0.93, 0.0, 3.7, 3.6, 3.6]}, {"step": "MoCp2Cl2* → Mo(cyclo[CCHCHCHCH])CpCl2* + H*", "note": "In DFT further bonds parted beyond its top.", "rev-vdW-DF2": [-3.82, 0.02, 13.0, 13.1, 13.1], "r²SCAN+rVV10": [-4.05, 0.02, 13.0, 13.1, 13.1], "optB88-vdW": [-3.72, 0.03, 13.0, 13.0, 13.0], "RPBE": [-3.12, 0.03, 13.0, 13.0, 13.0], "bonds_at_the_saddle": "C–H 1.42 Å", "log10_prefactor": 13.2}, {"step": "Mo(cyclo[CCHCHCHCH])CpCl2* → MoCpCl2* + cyclo[CCHCHCHCH]*", "rev-vdW-DF2": [0.6, 1.0, 2.3, 4.1, 5.4], "r²SCAN+rVV10": [0.48, 1.01, 2.2, 4.1, 5.4], "optB88-vdW": [0.52, 1.03, 2.0, 3.9, 5.2], "RPBE": [0.11, 0.96, 2.8, 4.5, 5.8], "bonds_at_the_saddle": "Mo–C 3.70 Å", "log10_prefactor": 12.9}, {"step": "MoCpCl2* → MoCpCl* + Cl*", "rev-vdW-DF2": [-0.79, 0.2, 10.0, 10.3, 10.6], "r²SCAN+rVV10": [-0.75, 0.24, 9.6, 10.0, 10.3], "optB88-vdW": [-0.67, 0.22, 9.8, 10.1, 10.4], "RPBE": [-0.52, 0.19, 10.1, 10.4, 10.6], "bonds_at_the_saddle": "Mo–Cl 2.58 Å", "log10_prefactor": 12.1}, {"step": "MoCpCl* → Mo(Cp)* + Cl*", "rev-vdW-DF2": [0.06, 0.4, 8.8, 9.6, 10.1], "r²SCAN+rVV10": [0.05, 0.4, 8.8, 9.6, 10.1], "optB88-vdW": [0.07, 0.39, 8.9, 9.6, 10.2], "RPBE": [0.13, 0.43, 8.5, 9.3, 9.9], "bonds_at_the_saddle": "Mo–Cl 2.95 Å", "log10_prefactor": 13.1}, {"step": "Mo(Cp)* → Mo* + (Cp)*", "rev-vdW-DF2": [-0.03, 0.15, 11.0, 11.3, 11.5], "r²SCAN+rVV10": [-0.05, 0.18, 10.7, 11.1, 11.3], "optB88-vdW": [-0.07, 0.11, 11.4, 11.7, 11.9], "RPBE": [-0.12, 0.11, 11.4, 11.6, 11.8], "bonds_at_the_saddle": "Mo–C 3.27 Å", "log10_prefactor": 12.6}, {"step": "(Cp)* → CHCHCHCHCH*", "rev-vdW-DF2": [-0.53, 0.63, 6.7, 7.8, 8.6], "r²SCAN+rVV10": [-0.61, 0.65, 6.6, 7.7, 8.5], "optB88-vdW": [-0.52, 0.66, 6.4, 7.6, 8.4], "RPBE": [-0.46, 0.69, 6.2, 7.4, 8.2], "bonds_at_the_saddle": "C–C 2.00 Å", "log10_prefactor": 13.4}, {"step": "cyclo[CCHCHCHCH]* → cyclo[CCCHCHCH]* + H*", "rev-vdW-DF2": [-0.54, 0.57, 8.4, 9.3, 9.9], "r²SCAN+rVV10": [-0.61, 0.59, 8.2, 9.1, 9.7], "optB88-vdW": [-0.5, 0.62, 7.9, 8.8, 9.5], "RPBE": [-0.5, 0.6, 8.1, 9.0, 9.6], "bonds_at_the_saddle": "C–H 1.61 Å", "log10_prefactor": 14.3}, {"step": "CHCHCHCHCH* → CHCHCCHCH* + H*", "rev-vdW-DF2": [-0.44, 0.43, 10.5, 11.0, 11.4], "r²SCAN+rVV10": [-0.53, 0.4, 10.7, 11.2, 11.6], "optB88-vdW": [-0.42, 0.48, 9.9, 10.5, 11.0], "RPBE": [-0.38, 0.49, 9.8, 10.5, 10.9], "bonds_at_the_saddle": "C–H 1.54 Å", "log10_prefactor": 14.8}, {"step": "cyclo[CCCHCHCH]* → CCHCHCHC*", "rev-vdW-DF2": [-0.43, 0.83, 5.1, 6.5, 7.5], "r²SCAN+rVV10": [-0.46, 0.81, 5.3, 6.7, 7.7], "optB88-vdW": [-0.48, 0.84, 4.9, 6.3, 7.4], "RPBE": [-0.44, 0.86, 4.7, 6.2, 7.2], "bonds_at_the_saddle": "C–C 1.97 Å", "log10_prefactor": 13.8}, {"step": "CHCHCCHCH* → CHCHCCH* + CH*", "rev-vdW-DF2": [-0.7, 0.56, 7.8, 8.7, 9.4], "r²SCAN+rVV10": [-0.83, 0.51, 8.3, 9.2, 9.8], "optB88-vdW": [-0.64, 0.67, 6.5, 7.7, 8.6], "RPBE": [-0.72, 0.61, 7.2, 8.2, 9.0], "bonds_at_the_saddle": "C–C 1.90 Å", "log10_prefactor": 13.6}, {"step": "CCHCHCHC* → CCHCHCC* + H*", "rev-vdW-DF2": [-0.39, 0.6, 7.7, 8.6, 9.3], "r²SCAN+rVV10": [-0.49, 0.59, 7.8, 8.7, 9.3], "optB88-vdW": [-0.32, 0.69, 6.7, 7.8, 8.6], "RPBE": [-0.3, 0.72, 6.5, 7.6, 8.4], "bonds_at_the_saddle": "C–H 1.45 Å", "log10_prefactor": 13.9}, {"step": "CCHCHCC* → CHCC* + CHC*", "rev-vdW-DF2": [-0.28, 1.07, 2.7, 4.6, 5.9], "r²SCAN+rVV10": [-0.41, 1.03, 3.1, 4.9, 6.1], "optB88-vdW": [-0.2, 1.16, 1.7, 3.7, 5.1], "RPBE": [-0.21, 1.17, 1.6, 3.6, 5.1], "bonds_at_the_saddle": "C–C 1.90 Å", "log10_prefactor": 13.9}, {"step": "CHCHCCH* → C2H2* + CHC*", "rev-vdW-DF2": [-0.95, 0.41, 8.9, 9.6, 10.1], "r²SCAN+rVV10": [-1.09, 0.4, 9.0, 9.7, 10.2], "optB88-vdW": [-0.95, 0.46, 8.4, 9.2, 9.8], "RPBE": [-0.97, 0.46, 8.4, 9.2, 9.8], "bonds_at_the_saddle": "C–C 1.85 Å", "log10_prefactor": 13.2}, {"step": "CHCC* → C2* + CH*", "rev-vdW-DF2": [-0.85, 0.48, 8.3, 9.1, 9.8], "r²SCAN+rVV10": [-0.97, 0.49, 8.2, 9.1, 9.7], "optB88-vdW": [-0.89, 0.47, 8.4, 9.2, 9.8], "RPBE": [-0.89, 0.48, 8.3, 9.2, 9.8], "bonds_at_the_saddle": "C–C 1.95 Å", "log10_prefactor": 13.4}, {"step": "C2H2* → CHC* + H*", "rev-vdW-DF2": [-0.03, 1.07, 3.5, 5.3, 6.5], "r²SCAN+rVV10": [-0.08, 1.12, 3.0, 4.8, 6.1], "optB88-vdW": [-0.01, 1.1, 3.2, 5.0, 6.3], "RPBE": [0.01, 1.12, 3.0, 4.9, 6.2], "bonds_at_the_saddle": "C–H 1.69 Å", "log10_prefactor": 14.7}, {"step": "CHC* → C2* + H*", "times": "3", "rev-vdW-DF2": [-0.15, 1.0, 3.8, 5.5, 6.6], "r²SCAN+rVV10": [-0.21, 1.02, 3.6, 5.3, 6.5], "optB88-vdW": [-0.14, 1.05, 3.3, 5.1, 6.3], "RPBE": [-0.1, 1.05, 3.3, 5.0, 6.3], "bonds_at_the_saddle": "C–H 1.39 Å", "log10_prefactor": 14.3}, {"step": "CH* → C* + H*", "times": "2", "rev-vdW-DF2": [-0.01, 1.11, 2.3, 4.2, 5.5], "r²SCAN+rVV10": [-0.03, 1.18, 1.5, 3.5, 4.9], "optB88-vdW": [0.04, 1.17, 1.6, 3.6, 5.0], "RPBE": [0.16, 1.24, 0.9, 3.0, 4.5], "bonds_at_the_saddle": "C–H 1.53 Å", "log10_prefactor": 13.9}, {"step": "2 C* → C2*", "rev-vdW-DF2": [-0.13, 1.65, -4.3, -1.3, 0.9], "r²SCAN+rVV10": [-0.1, 1.72, -5.0, -1.9, 0.4], "optB88-vdW": [-0.21, 1.57, -3.5, -0.6, 1.4], "RPBE": [-0.35, 1.39, -1.5, 1.1, 2.8], "bonds_at_the_saddle": "C–C 2.06 Å", "log10_prefactor": 13.2}, {"step": "2 H* → H2*, with no saddle by assumption", "times": "5", "note": "Many starts of H2* fell apart as they relaxed on the learned potential PET-MAD, so the simulation lets it split and rejoin with no saddle, beside any path that has one. DFT didn't test that.", "reaction_energy_eV": {"rev-vdW-DF2": 1.01, "r²SCAN+rVV10": 1.13, "optB88-vdW": 0.99, "RPBE": 0.95}}, {"step": "H2* → H2(g)", "times": "5", "rev-vdW-DF2": [0.4, 0.4, 10.5, 11.1, 11.6], "r²SCAN+rVV10": [0.49, 0.49, 9.5, 10.3, 10.9], "optB88-vdW": [0.35, 0.35, 11.0, 11.6, 11.9], "RPBE": [0.21, 0.21, 12.6, 12.8, 13.0], "log10_prefactor": 14.7}, {"step": "Mo* → Mo(s)", "reaction_energy_eV": {"rev-vdW-DF2": -1.12, "r²SCAN+rVV10": -1.18, "optB88-vdW": -1.03, "RPBE": -0.99}}]}, {"dose": "HI", "sum": "2 HI(g) + 2 Cl* → 2 HCl(g) + 2 I*", "steps": [{"step": "HI(g) → HI*", "times": "2", "rev-vdW-DF2": [-0.91, 0.0, 4.9, 4.8, 4.8], "r²SCAN+rVV10": [-1.01, 0.0, 4.9, 4.8, 4.8], "optB88-vdW": [-0.89, 0.0, 4.9, 4.8, 4.8], "RPBE": [-0.32, 0.0, 4.9, 4.8, 4.8]}, {"step": "Cl* + HI* → HCl* + I*", "times": "2", "rev-vdW-DF2": [0.04, 0.21, 10.9, 11.2, 11.4], "r²SCAN+rVV10": [0.02, 0.22, 10.8, 11.2, 11.4], "optB88-vdW": [0.03, 0.22, 10.8, 11.1, 11.4], "RPBE": [-0.1, 0.24, 10.6, 11.0, 11.3], "bonds_at_the_saddle": "I–H 1.87 Å, H–Cl 1.70 Å", "log10_prefactor": 13.1}, {"step": "HCl* → HCl(g)", "times": "2", "rev-vdW-DF2": [0.36, 0.36, 10.5, 11.1, 11.4], "r²SCAN+rVV10": [0.43, 0.43, 9.8, 10.4, 10.9], "optB88-vdW": [0.37, 0.37, 10.4, 11.0, 11.3], "RPBE": [-0.06, 0.0, 13.0, 13.1, 13.1], "log10_prefactor": 14.2}]}, {"dose": "H2", "sum": "11 H2(g) + 5 C2* + 2 I* → 5 C2H4(g) + 2 HI(g)", "steps": [{"step": "H2(g) → H2*", "times": "11", "rev-vdW-DF2": [-0.4, 0.0, 5.8, 5.7, 5.7], "r²SCAN+rVV10": [-0.49, 0.0, 5.8, 5.7, 5.7], "optB88-vdW": [-0.35, 0.0, 5.8, 5.7, 5.7], "RPBE": [-0.21, 0.0, 5.8, 5.7, 5.7]}, {"step": "H2* → 2 H*, with no saddle by assumption", "times": "11", "note": "Many starts of H2* fell apart as they relaxed on the learned potential PET-MAD, so the simulation lets it split and rejoin with no saddle, beside any path that has one. DFT didn't test that.", "reaction_energy_eV": {"rev-vdW-DF2": -1.01, "r²SCAN+rVV10": -1.13, "optB88-vdW": -0.99, "RPBE": -0.95}}, {"step": "C2* + H* → CHC*", "times": "5", "rev-vdW-DF2": [0.15, 1.15, 1.3, 3.4, 4.9], "r²SCAN+rVV10": [0.21, 1.24, 0.4, 2.6, 4.2], "optB88-vdW": [0.14, 1.19, 0.9, 3.0, 4.6], "RPBE": [0.1, 1.15, 1.3, 3.4, 4.9], "bonds_at_the_saddle": "C–H 1.39 Å", "log10_prefactor": 13.5}, {"step": "CHC* + H* → C2H2*", "times": "5", "rev-vdW-DF2": [0.03, 1.1, 2.0, 4.1, 5.5], "r²SCAN+rVV10": [0.08, 1.2, 1.0, 3.2, 4.8], "optB88-vdW": [0.01, 1.11, 1.9, 4.0, 5.4], "RPBE": [-0.01, 1.1, 2.0, 4.1, 5.5], "bonds_at_the_saddle": "C–H 1.69 Å", "log10_prefactor": 13.8}, {"step": "C2H2* + H* → CH2CH*", "times": "5", "rev-vdW-DF2": [1.13, 1.17, -0.2, 2.1, 3.7], "r²SCAN+rVV10": [1.24, 1.27, -1.2, 1.3, 3.0], "optB88-vdW": [1.1, 1.16, -0.1, 2.2, 3.8], "RPBE": [1.1, 1.15, 0.1, 2.3, 3.9], "bonds_at_the_saddle": "C–H 1.18 Å", "log10_prefactor": 12.4}, {"step": "CH2CH* + H* → C2H4*", "times": "5", "rev-vdW-DF2": [0.47, 0.91, 3.4, 5.1, 6.3], "r²SCAN+rVV10": [0.52, 0.99, 2.6, 4.4, 5.8], "optB88-vdW": [0.44, 0.92, 3.3, 5.1, 6.3], "RPBE": [0.41, 0.89, 3.6, 5.3, 6.5], "bonds_at_the_saddle": "C–H 1.61 Å", "log10_prefactor": 13.1}, {"step": "C2H4* → C2H4(g)", "times": "5", "rev-vdW-DF2": [1.79, 1.79, -2.3, 1.1, 3.4], "r²SCAN+rVV10": [2.04, 2.04, -4.9, -1.0, 1.6], "optB88-vdW": [1.66, 1.66, -0.9, 2.2, 4.4], "RPBE": [0.95, 0.95, 6.7, 8.5, 9.7], "log10_prefactor": 16.9}, {"step": "H* + I* → HI*", "times": "2", "rev-vdW-DF2": [2.44, 2.46, -13.0, -8.4, -5.2], "r²SCAN+rVV10": [2.66, 2.68, -15.2, -10.3, -6.8], "optB88-vdW": [2.44, 2.46, -12.9, -8.4, -5.2], "RPBE": [2.37, 2.41, -12.4, -8.0, -4.9], "bonds_at_the_saddle": "I–H 1.74 Å", "log10_prefactor": 13.2}, {"step": "HI* → HI(g)", "times": "2", "rev-vdW-DF2": [0.91, 0.91, 5.8, 7.4, 8.5], "r²SCAN+rVV10": [1.01, 1.01, 4.8, 6.6, 7.8], "optB88-vdW": [0.89, 0.89, 6.1, 7.6, 8.7], "RPBE": [0.32, 0.32, 12.2, 12.6, 12.9], "log10_prefactor": 15.4}]}]}, "competing_reactions": {"fastest_steps_of_each_reactant_and_ligand": {"MoCp2Cl2*": [{"step": "MoCp2Cl2* → Mo(cyclo[CCHCHCHCH])CpCl2* + H*", "values": "as above"}, {"step": "MoCp2Cl2* → MoCp2* + 2 Cl*, with no saddle by assumption", "note": "Many starts of MoCp2Cl2* fell apart as they relaxed on the learned potential PET-MAD, so the simulation lets it split and rejoin with no saddle, beside any path that has one. DFT didn't test that.", "reaction_energy_eV": {"rev-vdW-DF2": -3.55, "r²SCAN+rVV10": -3.77, "optB88-vdW": -3.45, "RPBE": -3.28}}, {"step": "MoCp2Cl2* → MoCpCl2* + (Cp)*", "note": "Its top isn't a converged saddle, but is held where a learned potential's was. In DFT further bonds parted beyond its top.", "rev-vdW-DF2": [-2.91, 0.1, 11.6, 11.8, 12.0], "r²SCAN+rVV10": [-3.16, 0.11, 11.6, 11.8, 11.9], "optB88-vdW": [-2.91, 0.08, 11.9, 12.0, 12.2], "RPBE": [-2.74, 0.1, 11.7, 11.9, 12.0], "log10_prefactor": 12.7}, {"step": "MoCp2Cl2* → MoCp2Cl2(g)", "rev-vdW-DF2": [3.28, 3.28, -18.5, -12.2, -7.8], "r²SCAN+rVV10": [3.61, 3.61, -22.1, -15.1, -10.3], "optB88-vdW": [3.09, 3.09, -16.6, -10.6, -6.4], "RPBE": [0.93, 0.93, 6.5, 8.5, 9.8], "log10_prefactor": 16.6}], "HI*": [{"step": "HI* → H* + I*", "rev-vdW-DF2": [-2.44, 0.02, 12.4, 12.4, 12.4], "r²SCAN+rVV10": [-2.66, 0.01, 12.4, 12.4, 12.4], "optB88-vdW": [-2.44, 0.03, 12.3, 12.3, 12.3], "RPBE": [-2.37, 0.04, 12.1, 12.1, 12.2], "bonds_at_the_saddle": "I–H 1.74 Å", "log10_prefactor": 12.5}, {"step": "Cl* + HI* → HCl* + I*", "values": "as above"}, {"step": "HI* → HI(g)", "values": "as above"}], "H2*": [{"step": "H2* → 2 H*", "rev-vdW-DF2": [-1.01, 0.07, 12.9, 12.9, 13.0], "r²SCAN+rVV10": [-1.13, 0.05, 13.0, 13.1, 13.1], "optB88-vdW": [-0.99, 0.09, 12.7, 12.8, 12.8], "RPBE": [-0.95, 0.07, 12.9, 12.9, 12.9], "bonds_at_the_saddle": "H–H 1.02 Å", "log10_prefactor": 13.5}, {"step": "H2* → H2(g)", "values": "as above"}], "(Cp)*": [{"step": "(Cp)* → CHCHCHCHCH*", "values": "as above"}, {"step": "(Cp)* → cyclo[CCHCHCHCH]* + H*", "rev-vdW-DF2": [-0.31, 0.75, 6.2, 7.3, 8.2], "r²SCAN+rVV10": [-0.41, 0.75, 6.2, 7.4, 8.2], "optB88-vdW": [-0.29, 0.8, 5.7, 6.9, 7.8], "RPBE": [-0.27, 0.78, 5.9, 7.1, 8.0], "bonds_at_the_saddle": "C–H 1.51 Å", "log10_prefactor": 14.0}]}, "the_precursor_alone": {"about": "One dose and purge of the precursor on the clean face at 400 °C, in rev-vdW-DF2's simulation.", "gases_given_off_less_taken_up_per_nm2": {"H2(g)": 5.6, "MoCp2Cl2(g)": -1.1}, "left_on_each_nm2": {"C2*": 5.2, "Cl*": 2.2, "C*": 0.76}, "one_of_its_routes": "MoCp2Cl2(g) → Mo(s) + 5 H2(g) + 5 C2* + 2 Cl*", "steps": [{"step": "MoCp2Cl2(g) → MoCp2Cl2*", "values": "as above"}, {"step": "MoCp2Cl2* → MoCp2* + 2 Cl*, with no saddle by assumption", "values": "as above"}, {"step": "MoCp2* → Mo(Cp)* + (Cp)*", "rev-vdW-DF2": [-0.1, 0.43, 8.1, 9.0, 9.7], "r²SCAN+rVV10": [-0.09, 0.48, 7.5, 8.6, 9.3], "optB88-vdW": [-0.06, 0.29, 9.6, 10.3, 10.8], "RPBE": [0.15, 0.16, 11.0, 11.4, 11.8], "bonds_at_the_saddle": "Mo–C 3.42 Å", "log10_prefactor": 12.8}, {"step": "Mo(Cp)* → Mo* + (Cp)*", "values": "as above"}, {"step": "(Cp)* → CHCHCHCHCH*", "times": "2", "values": "as above"}, {"step": "CHCHCHCHCH* → CHCHCCHCH* + H*", "times": "2", "values": "as above"}, {"step": "CHCHCCHCH* → CHCHCCH* + CH*", "times": "2", "values": "as above"}, {"step": "CHCHCCH* → C2H2* + CHC*", "times": "2", "values": "as above"}, {"step": "C2H2* → CHC* + H*", "times": "2", "values": "as above"}, {"step": "CHC* → C2* + H*", "times": "4", "values": "as above"}, {"step": "CH* → C* + H*", "times": "2", "values": "as above"}, {"step": "2 C* → C2*", "values": "as above"}, {"step": "2 H* → H2*, with no saddle by assumption", "times": "5", "values": "as above"}, {"step": "H2* → H2(g)", "times": "5", "values": "as above"}, {"step": "Mo* → Mo(s)", "values": "as above"}]}, "by_thermodynamics": {"about": "Each reactant's most favourable overall reaction by itself or with the film, whatever its rate, among the calculated solids and this network's gases, by rev-vdW-DF2's free energy at 300 °C.", "MoCp2Cl2": {"reaction": "20 Mo(s) + MoCp2Cl2(g) → MoCl2(s) + 10 Mo2C(s) + 5 H2(g)", "electronic energy, and free energy at 200, 300 and 400 °C with each gas at 1 bar, in eV": {"rev-vdW-DF2": [-7.6, -10.96, -11.37, -11.82], "r²SCAN+rVV10": [-6.67, -10.02, -10.44, -10.88], "optB88-vdW": [-7.22, -10.58, -10.99, -11.44], "RPBE": [-4.58, -7.94, -8.35, -8.8]}, "agreement": "The functionals agree on the sign at 300 °C, where they differ by up to 3.02 eV, or 29% of its mean size."}, "HI": {"reaction": "1/2 Mo(s) + HI(g) → 1/2 MoI2(s) + 1/2 H2(g)", "electronic energy, and free energy at 200, 300 and 400 °C with each gas at 1 bar, in eV": {"rev-vdW-DF2": [-0.92, -0.44, -0.35, -0.26], "r²SCAN+rVV10": [-1.01, -0.53, -0.44, -0.35], "optB88-vdW": [-1.03, -0.55, -0.46, -0.37], "RPBE": [-0.55, -0.06, 0.03, 0.12]}, "agreement": "The functionals disagree on the sign at 300 °C, where they differ by up to 0.49 eV, or 153% of its mean size."}, "H2": "none"}, "decomposition_in_the_gas": {"method": "Single points in Gaussian bases in our DFT code, on PBE0-D3(BJ) structures, for the single steps that a search with the learned potential OrbMol-v2 found likeliest. Saddles have transition-state theory's rates, and bonds that break without one a ceiling, from rejoining at every collision. The rates are for 10 Pa of the vapour in 100 Pa of N2, and are forward ones alone, so less is lost where the products rejoin. Surfaces, chains and routes of several steps aren't counted, and can be far faster. Against 5 measured rates of silanes' and aluminium alkyls' eliminations at high pressure, the rates were off by a mean factor of 18.1 in ωB97M-V, 19.8 in PBE0-D3(BJ) and 86.0 in r²SCAN-D4. As free-energy barriers, in ωB97M-V, 8 differences between them of over 0.2 eV (0.68 on average) were 29% off, and 100% had the right sign. So ωB97M-V missed our pass mark (tenfold, with differences under 50% off and 85% right in sign). No transition metal's rate was checked, nor the slowing at low pressure. These rates aren't in the simulation.", "MoCp2Cl2": {"fastest_at_400_°C": "MoCp2Cl2 → MoCpCl2 + Cp", "doubts": ["Some of these results are doubtful; see the notes after them."], "log10 of a ceiling on the calculated channels' forward rate per second at 200, 300 and 400 °C": {"ωB97M-V": [-5.4, -0.6, 2.7], "PBE0-D3(BJ)": [-4.4, 0.2, 3.4], "r²SCAN-D4": [-3.2, 1.2, 4.1], "ωB97M(2)": [-11.5, -5.7, -1.6], "CCSD(T)": [-9.3, -3.8, 0.0]}, "notes_on_the_results": {"doubts": ["The fastest channel, MoCp2Cl2 → MoCpCl2 + Cp, needs a change of spin, so its real rate may be lower by many powers of ten.", "ωB97M-V's energy of MoCp2Cl2 → MoCpCl2 + Cp is 35 kJ/mol below CCSD(T)'s 307 (both electronic), so the main value is unsure.", "The energy of MoCp2Cl2 → MoCpCl2 + Cp by ωB97M(2) lies 56 kJ/mol outside the other functionals' 252 to 272 (all electronic). Either side may be wrong."]}}, "HI": {"fastest_at_400_°C": "HI → H + I", "log10 of a ceiling on the calculated channels' forward rate per second at 200, 300 and 400 °C": {"ωB97M-V": [-24.1, -18.8, -15.0], "PBE0-D3(BJ)": [-24.3, -18.9, -15.1], "r²SCAN-D4": [-24.6, -19.2, -15.3], "ωB97M(2)": [-24.9, -19.4, -15.6], "CCSD(T)": [-25.1, -19.6, -15.7]}}, "H2": {"fastest_at_400_°C": "H2 → 2 H", "log10 of a ceiling on the calculated channels' forward rate per second at 200, 300 and 400 °C": {"ωB97M-V": [-39.8, -31.6, -25.8], "PBE0-D3(BJ)": [-38.0, -30.1, -24.5], "r²SCAN-D4": [-39.4, -31.3, -25.6], "ωB97M(2)": [-39.8, -31.6, -25.8], "CCSD(T)": [-40.2, -31.9, -26.1]}}}}, "simulated_growth": {"about": "Simulated every 25 °C. Growth is the metal's atoms a nm² in the last cycle, and counts from 0.15. It's unlimited, as in chemical vapour deposition, if it's over 30 or if a dose of the precursor by itself still deposits over a quarter as much after 200 to 1,900 s of it, on the shared steps, which lack any traps or routes that this cycle's add. That deposit may then still be changing, by tenfold or more. What one reactant deposits otherwise is named at about that share, and etching is a net loss of the metal. Such rates assume an endless supply of gas. Self-limited growth needn't be saturated, since the cycle may clear the residues that stop a reactant by itself. A window is where growth is self-limited, the metal's share of the deposit is within 9 at.% of the film's, the precursor doesn't go on depositing with its residues, and no foreign solid is named. One is named only if it's favoured at the end of every dose (in unlimited growth, of the precursor's), among the elements and the incomplete set of compounds, nearly all binary, that were calculated. The face also has to hold over one atom a nm² of each of its foreign elements, even if only in whole ligands, so a solid may be favoured within a window too. Of several, the one that gains most for each of its atoms is named, though another may be more stable. All four functionals put every checked deposition from a halide, a carbonyl or RuO4 too far uphill, by about half of its enthalpy's mean size, so a lack of growth, or etching, may be false even where they agree.", "doubt": "As the precursor lands, a ligand already lets go of much of its hold on the metal, so its binding includes that, and its first barriers aren't those of the whole molecule. Whether a search finds such a form is partly chance, and can make similar precursors' binding differ by over 2 eV. The precursor's carbon has no sink in the model's main runs, so any that stays shuts the face, and limits the growth by assumption. A lack of deposition by the precursor alone, or a window's upper end, is therefore no sign that it's stable. In the other limit, if its carbon can also become graphite with no barrier, which may be too easy, the precursor alone first goes on depositing at 400 °C in rev-vdW-DF2. Only bare C atoms and chains become graphite, so any other fragments can jam the face, and delay that by over 100 K.", "rev-vdW-DF2": {"outcomes": {"50 to 75 °C": "no growth of Mo, with solid C favoured", "100 to 400 °C": "no growth of Mo, with solid MoC favoured", "425 to 500 °C": "no growth of Mo, with solid C favoured", "525 to 650 °C": "no growth of Mo, with solid MoC favoured"}, "°C": [100, 150, 200, 250, 300, 350, 400], "Mo in a cycle": [0, 0, 0, 0, 0, 0.006, 0.008], "Mo from the precursor alone, with no sink for its carbon": [0, 0, 0, 0, 0, 0, 0], "Mo from the precursor alone, if its residues can form solids, and its carbon graphite, with no barrier": [0, 0.0066, 0.015, 0, 0.0098, 0.058, 0.26], "C left in broken ligands by its first dose": [11, 12, 12, 12, 12, 11, 11], "at_400_°C_where_the_cycles_give_no_growth": {"left_on_each_nm2": {"I*": 7.1, "C2*": 6.6, "C*": 0.88}, "most_limiting_step": "CH2CH* + H* → C2H4*, in the dose and purge of H2. Its barrier on the bare face is 0.91 eV. Made ten times faster both ways, it raises the growth a few cycles later from 0.008 to 0.061, the most of 31 tried that pile up no residue. Over the last 20 of 200 more cycles the mean growth is 0.061 with that haste, and 0.008 without."}}, "r²SCAN+rVV10": {"outcomes": {"50 to 100 °C": "no growth of Mo, with solid C favoured", "125 to 650 °C": "no growth of Mo, with solid MoC favoured"}, "°C": [100, 150, 200, 250, 300, 350, 400], "Mo in a cycle": [0, 0, 0, 0, 0.0066, 0.015, 0.02], "Mo from the precursor alone, with no sink for its carbon": [0, 0, 0, 0, 0, 0, 0], "Mo from the precursor alone, if its residues can form solids, and its carbon graphite, with no barrier": [0.015, 0, 0.018, 0.13, 2.2, 16, 49], "C left in broken ligands by its first dose": [12, 12, 12, 12, 12, 12, 11], "at_400_°C_where_the_cycles_give_no_growth": {"left_on_each_nm2": {"I*": 7.1, "C2*": 6.7, "C*": 0.7}, "most_limiting_step": "CH2CH* + H* → C2H4*, in the dose and purge of H2. Its barrier on the bare face is 0.99 eV. Made ten times faster both ways, it raises the growth a few cycles later from 0.02 to 0.093, the most of 35 tried that pile up no residue. Over the last 20 of 200 more cycles the mean growth is 0.093 with that haste, and 0.02 without."}}, "optB88-vdW": {"outcomes": {"50 to 100 °C": "no growth of Mo, with solid C favoured", "125 to 275 °C": "no growth of Mo, with solid MoC favoured", "300 to 600 °C": "no growth of Mo, with solid C favoured", "625 to 650 °C": "no growth of Mo, with solid MoC favoured"}, "°C": [100, 150, 200, 250, 300, 350, 400], "Mo in a cycle": [0, 0, 0, 0, 0, 0, 0], "Mo from the precursor alone, with no sink for its carbon": [0, 0, 0, 0, 0, 0, 0], "Mo from the precursor alone, if its residues can form solids, and its carbon graphite, with no barrier": [0.011, 0, 0.01, 0, 0.0076, 0.042, 0.18], "C left in broken ligands by its first dose": [11, 12, 12, 11, 11, 11, 11], "at_400_°C_where_the_cycles_give_no_growth": {"left_on_each_nm2": {"I*": 7.1, "C2*": 6.6, "C*": 1.0}, "most_limiting_step": "CH2CH* + H* → C2H4*, in the dose and purge of H2. Its barrier on the bare face is 0.92 eV. Made ten times faster both ways, it raises the growth a few cycles later from 0.0024 to 0.022, the most of 33 tried that pile up no residue. Over the last 20 of 200 more cycles the mean growth is 0.022 with that haste, and 0.0024 without."}}, "RPBE": {"outcomes": {"50 to 125 °C": "no growth of Mo, with solid C favoured", "150 to 175 °C": "no growth of Mo, with solid Mo2C favoured", "200 to 450 °C": "no growth of Mo, with solid C favoured", "475 to 550 °C": "no growth of Mo, with solid Mo2C favoured", "575 to 650 °C": "self-limited growth, with solid Mo2C favoured"}, "°C": [100, 150, 200, 250, 300, 350, 400], "Mo in a cycle": [0, 0, 0, 0, 0, 0.013, 0.038], "Mo from the precursor alone, with no sink for its carbon": [0, 0, 0, 0, 0, 0, 0], "Mo from the precursor alone, if its residues can form solids, and its carbon graphite, with no barrier": [0, 0, 0, 0, 0, 0.0073, 0.057], "C left in broken ligands by its first dose": [10, 9.9, 10, 9.6, 9.0, 9.0, 9.2], "at_400_°C_where_the_cycles_give_no_growth": {"left_on_each_nm2": {"C2*": 5.3, "I*": 5.3, "C*": 0.99}, "most_limiting_step": "C2H2* → C2H2(g), in the dose and purge of H2. Its barrier on the bare face is 3.41 eV. Made ten times faster both ways, it raises the growth a few cycles later from 0.038 to 0.097, the most of 32 tried that pile up no residue. Over the last 20 of 200 more cycles the mean growth is 0.097 with that haste, and 0.038 without."}}, "rev-vdW-DF2, if every adsorbate crowds every other": {"50 to 150 °C": "no growth of Mo, with solid C favoured", "175 to 400 °C": "no growth of Mo, with solid MoC favoured", "425 to 500 °C": "no growth of Mo, with solid C favoured", "525 to 650 °C": "no growth of Mo, with solid MoC favoured"}, "rev-vdW-DF2, if a metal atom can join or leave the film with one halogen, as at a kink": {"50 to 75 °C": "no growth of Mo, with solid C favoured", "100 to 400 °C": "no growth of Mo, with solid MoC favoured", "425 to 500 °C": "no growth of Mo, with solid C favoured", "525 to 650 °C": "no growth of Mo, with solid MoC favoured"}}, "one_simulated_cycle": {"about": "Cycle 11 of rev-vdW-DF2's simulation at 400 °C, on each nm². Only the largest amounts are given.", "doses": [{"dose": "MoCp2Cl2", "gases_given_off_less_taken_up": {"H2(g)": 0.04, "MoCp2Cl2(g)": -0.008}, "left_after_its_purge": {"I*": 7.1, "C2*": 6.7, "C*": 0.86}}, {"dose": "HI", "gases_given_off_less_taken_up": {"HI(g)": -56, "H2(g)": 28, "I2(g)": 28, "I(g)": 0.53, "HCl(g)": 0.016}, "left_after_its_purge": {"I*": 7.1, "C2*": 6.7, "C*": 0.86}}, {"dose": "H2", "gases_given_off_less_taken_up": {"H2(g)": -0.087, "C2H4(g)": 0.04, "HI(g)": 0.013}, "left_after_its_purge": {"I*": 7.1, "C2*": 6.6, "C*": 0.88}}]}, "simulated_window_up_to_400_°C": {"rev-vdW-DF2": "none", "r²SCAN+rVV10": "none", "optB88-vdW": "none", "RPBE": "none", "agreement": "No functional has one.", "rev-vdW-DF2, if every adsorbate crowds every other": "none", "rev-vdW-DF2, if the steps whose tops weren't found have no barrier": "none", "rev-vdW-DF2, if a metal atom can join or leave the film with one halogen, as at a kink": "none"}}